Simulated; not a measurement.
{"formula": "Mn3Ir4Al", "space_group": "Pmmm", "property": "relaxed structure and formation energy", "method": {"name": "r²SCAN", "program": "our DFT code", "known_error": "On magnetic metals in our tests, it missed measured formation enthalpies by 0.08 eV per atom and volumes by 2% on average. Its competing phases and elements may have used any of our builds. Put on one zero, their energies agreed within 0.13 meV per atom in nine of ten, but about one magnetic run in fifty ended in another state."}, "notes": ["A learned potential took the relaxation's first steps, and DFT finished it. No distortion of lower symmetry was looked for, except any that an order of spins or orbitals brings, so the crystal may be unstable against one.", "The values with spin–orbit coupling rest on a further run, with no atom moved and the spins started along c. All the others leave it out. In our tests on six compounds, our DFT code and VASP differed by 0.01 eV per atom on average in the coupling's effect on the formation energy.", "The hull is built from a list of measured and predicted phases of these elements, in the same method. Most of those were relaxed by a learned potential and then loosely by DFT, which in a few left the potential's cell as it was.", "In our tests the cohesive energies of 22 transition metals missed by 0.4 eV per atom on average, and a compound carries its elements' errors in proportion.", "The states at the Fermi level are averaged over about 0.1 eV.", "A label such as Mn1 counts that element's sites, in the structure's order.", "The formation energy is relative to antiferromagnetic δ-Mn (lower in r²SCAN than its usual form), fcc Ir and fcc Al.", "Our list of phases has no other structure of this formula, so none was compared.", "r²SCAN can give a metal moments that are too large, or that the real one lacks, and can choose the wrong order.", "r²SCAN's large moments on Mn made several metals' volumes over 5% too large in our tests."], "caution": "Some of these results are doubtful; see the notes after them.", "values": {"formation_energy_eV_per_atom": -0.578, "energy_above_hull_meV_per_atom": 41, "cohesive_energy_eV_per_atom": 5.8, "band_gap_eV": 0.0, "states_at_fermi_level_per_eV_per_atom": 0.46, "unenhanced_sommerfeld_coefficient_mJ_per_K2_per_mol_of_atoms": 1.08, "density_g_per_cm3": 14.43, "volume_Å3_per_atom": 13.82, "magnetic_order": "antiferromagnetic", "kind_of_order_is_decided_in_this_method": true, "net_moment_μB_per_formula_unit": 0.0, "formation_energy_with_spin_orbit_eV_per_atom": -0.561, "band_gap_with_spin_orbit_eV": 0.0, "states_at_fermi_level_with_spin_orbit_per_eV_per_atom": 0.47, "dimensions_of_bonding": 3, "is_polar": false, "nearest_neighbours_Å": {"Ir–Al": 2.57, "Mn–Ir": 2.61}, "neighbours": {"Mn1": "8 Ir (4 at 2.62 and 4 at 2.67 Å) and 6 Mn (4 at 3.01 and 2 at 3.04 Å)", "Mn2": "8 Ir (2 at 2.61, 4 at 2.62 and 2 at 2.63 Å), 4 Mn (2 at 3.01 and 2 at 3.04 Å) and 2 Al at 3.02 Å", "Ir1": "8 Mn (4 at 2.61 and 4 at 2.62 Å) and 6 Ir (2 at 3.04 and 4 at 3.05 Å)", "Ir2": "4 Al at 2.62 Å, 4 Mn at 2.63 Å and 6 Ir (4 at 2.97 and 2 at 3.04 Å)", "Ir3": "2 Al at 2.57 Å, 6 Mn (4 at 2.62 and 2 at 2.67 Å) and 6 Ir (2 at 2.97, 2 at 3.04 and 2 at 3.05 Å)", "Al": "8 Ir (4 at 2.57 and 4 at 2.62 Å), 4 Mn at 3.02 Å and 2 Al at 3.04 Å"}, "lowest_mixture_of_other_formulas": [{"formula": "MnIr", "space_group": "P4/mmm", "share_of_atoms": 0.625, "formation_energy_eV_per_atom": -0.471, "structure_is_by_analogy": true}, {"formula": "MnIr3Al2", "space_group": "P-3m1", "share_of_atoms": 0.375, "formation_energy_eV_per_atom": -0.866, "structure_is_by_analogy": true}], "energy_above_that_mixture_meV_per_atom": 41}, "structure": {"cell": {"a": 3.042, "b": 4.258, "c": 8.534}, "sites": [["Mn", "1a", 0, 0, 0], ["Mn", "2r", 0, 0.5, 0.2488], ["Ir", "1f", 0.5, 0.5, 0], ["Ir", "1h", 0.5, 0.5, 0.5], ["Ir", "2s", 0.5, 0, 0.2566], ["Al", "1c", 0, 0, 0.5]], "relaxed_in": "r²SCAN", "before_relaxation": {"source": "a calculated one from the Alexandria database", "space_group": "Pmmm", "cell": {"a": 3.575, "b": 3.919, "c": 7.835}, "sites": [["Mn", "1a", 0, 0, 0], ["Mn", "2r", 0, 0.5, 0.2431], ["Ir", "1f", 0.5, 0.5, 0], ["Ir", "1h", 0.5, 0.5, 0.5], ["Ir", "2s", 0.5, 0, 0.2455], ["Al", "1c", 0, 0, 0.5]]}}, "notes_on_the_results": {"notes": ["The crystal's relaxation moved far from the starting structure."]}, "run_times": {"relaxation_and_ground_state": ["The learned potential PET-OMat, first guess at the structure, which DFT may not use (8 atoms): 10 s on 4 vCPUs (AMD EPYC).", "Our DFT code, r²SCAN single point, 14 runs (spin-polarised): from 10 s (8 atoms, 80 k-points) to 33 s (16 atoms, 128 k-points, light settings) on 4 vCPUs (AMD EPYC), summing to 3.9 min.", "Our DFT code, r²SCAN single point, 15 runs (spin-polarised): from 8 s (16 atoms, 160 k-points, light settings) to 21 s (16 atoms, 384 k-points) on 16 vCPUs (AMD EPYC), summing to 2.8 min.", "Our DFT code, r²SCAN relaxation, 6 runs (spin-polarised): from 9 s (8 atoms, 324 k-points, 3 steps) to 56 s (16 atoms, 180 k-points, 10 steps) on 16 vCPUs (AMD EPYC), summing to 2.7 min.", "Our DFT code, r²SCAN single point with band energies (16 atoms, 384 k-points, bands at 212 k-points, spin-polarised): 50 s on 16 vCPUs (AMD EPYC).", "Our DFT code, r²SCAN single point with density of states (16 atoms, 120 k-points, 960-point k-mesh for the density of states, spin-polarised): 30 s on 16 vCPUs (AMD EPYC).", "Our DFT code, r²SCAN+SOC single point with density of states (16 atoms, 120 k-points, 960-point k-mesh for the density of states): 1.9 min on 16 vCPUs (AMD EPYC).", "Together these used 2.6 vCPU-hours."]}}